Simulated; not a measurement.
{"formula": "Sr2NbMoO6", "space_group": "C2/m", "property": "surface energy and band edges", "of": {"face": "(0 0 1)", "termination": "half a plane of Mo, with O at 0.89 Å beneath it as cut"}, "method": {"name": "r²SCAN+U (U = 2.7 eV on Mo) on a slab, with HSE06 for the band edges that are marked so", "program": "dft"}, "notes": ["The cut leaves half of one plane on each side, and a face that ends in a whole plane can have very different values.", "The cut breaks 21.4 Sr–O (2.53 to 3.10 Å) and 10.7 Mo–O (2.09 to 2.10 Å) bonds per nm², for the two new faces together.", "With a U, the d or f electrons at a face may have several states, and no other was sought.", "The slab is bare and stoichiometric. A learned potential (PET-OMat) chose its cut and starting positions, from which r²SCAN+U relaxed it, with its middle held.", "The remaining notes are on the crystal's structure and ground state.", "A non-collinear magnetic order, of which none was calculated, may be lower.", "The gap in r²SCAN+U may be too narrow, but a U on Mo or W can also open a gap in a crystal that is really a metal.", "r²SCAN+U can choose the wrong magnetic order, or give one to a crystal that really has none."], "caution": "Some of these results are doubtful; see the notes after them.", "structure": {"cell": {"a": 9.859, "b": 5.691, "c": 5.743, "beta": 125.45}, "sites": [["Sr", "4i", 0.25, 0, 0.7558], ["Nb", "2a", 0, 0, 0], ["Mo", "2d", 0, 0.5, 0.5], ["O", "4i", 0.2423, 0, 0.3087], ["O", "8j", 0.0356, 0.2443, 0.7937]], "relaxed_in": "r²SCAN+U (U = 2.7 eV on Mo)", "starting_structure": "a calculated one, made by putting other elements into a structure from the Materials Project or the Crystallography Open Database and relaxing it with the learned potential PET-OMat", "slab": {"atoms": 100, "thickness_A": 23.4, "surface_cell": {"a": 5.69, "b": 9.86, "gamma": 90.0}}}, "values": {"surface_energy_J_per_m2": null, "ionisation_energy_eV": null, "electron_affinity_eV": null}, "ground_state": {"method": "r²SCAN+U", "program": "dft", "energy_above_hull_meV_per_atom": 0, "magnetic_order": "antiferromagnetic"}, "notes_on_the_results": {"notes": ["The slab, or the cell that it's set against, may not have kept the crystal's state of spins and orbitals. So its figures are unreliable, and none is given as a value.", "The remaining notes are on the crystal's structure and ground state.", "The lowest calculated mixture of competing phases rests on the fitted energy of Mo, with which that metal's compounds are usually off by 0.1 eV for each of its atoms, and seldom by over 0.3. Alloys and other metal-rich compounds of Mo are left out in r²SCAN+U, and one of them might lower the mixture.", "In its magnetic order, a distortion shifts atoms by up to 0.04 Å, which is averaged out in the structure that is given."], "on_the_method": {"known_error": "None applies, since it gives no value."}}, "run_times": {"this_property": ["The learned potential PET-OMat, first guess at the structure, which DFT may not use (20 atoms): 11 s on 4 vCPUs (AMD EPYC).", "The learned potential PET-OMat, screening and relaxations of candidate slabs, 4 runs: from 60 s (at most 96 atoms, 1 face) to 12 min (at most 200 atoms, 3 faces) on 16 vCPUs, summing to 19 min.", "r²SCAN+U single point, 19 runs (spin-polarised): from 10 s (20 atoms, 54 k-points) to 8.0 min (100 atoms, 12 k-points, cell with vacuum) on 16 vCPUs, summing to 38 min.", "r²SCAN+U single point (100 atoms, 60 k-points, spin-polarised, cell with vacuum): 10 min on 32 vCPUs (AMD EPYC).", "r²SCAN+U relaxation in a fixed cell, 6 runs (spin-polarised, cell with vacuum): from 56 s (40 atoms, 9 k-points, 6 steps) to 3.9 min (100 atoms, 6 k-points, 11 steps) on 16 vCPUs (AMD EPYC), summing to 11 min.", "r²SCAN+U single point with band energies, 4 runs (spin-polarised): from 9 s (20 atoms, 36 k-points, bands at 1 k-point) to 9.2 min (100 atoms, 12 k-points, bands at 22 k-points, cell with vacuum) on 16 vCPUs, summing to 19 min.", "HSE06 single point with band energies (20 atoms, 36 k-points, bands at 3 k-points, spin-polarised): 39 s on 16 vCPUs (AMD EPYC).", "PBEsol+U single point (20 atoms, 12 k-points, spin-polarised): 8 s on 4 vCPUs (AMD EPYC).", "HSE06 single point (20 atoms, 36 k-points, spin-polarised): 3.5 min on 16 vCPUs (AMD EPYC).", "HSE06 single point, 3 runs (spin-polarised, cell with vacuum): from 2.9 min (60 atoms, 4 k-points) to 5.1 min (60 atoms, 6 k-points) on 16 vCPUs, summing to 11 min.", "Together these used 33 vCPU-hours.", "These runs were for 5 cuts of its faces together."]}}